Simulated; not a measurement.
{"formula": "NaMn(SO4)2", "space_group": "P-1", "property": "refractive index and optical absorption", "method": {"name": "r²SCAN+U by independent particles, moved to HSE06's gap, without excitons, local fields, phonons or spin–orbit coupling", "program": "dft", "known_error": "We have no test on magnets, and in our tests on 54 other crystals with direct gaps over 1.2 eV, it missed the refractive index measured below the gap by 3% on average."}, "notes": ["The onsets share the error of HSE06's gap. In our tests on 44 magnetic insulators of 3d metals, HSE06 missed the measured gap, mostly an edge of absorption, by 0.7 eV on average, and was usually too wide.", "Coordinates of k are in the reciprocal axes of the conventional cell.", "The remaining notes are on the crystal's structure and ground state.", "In our tests on oxides, the gap in r²SCAN with a U missed measured ones by 0.5 eV on average, and was about as often too wide as too narrow.", "r²SCAN+U can choose the wrong magnetic order, or give one to a crystal that really has none."], "caution": "Some of these results are doubtful; see the notes after them.", "values": {"refractive_index_at_long_wavelengths": 1.73, "electronic_permittivity": 2.99, "refractive_index_at_589_nm": 1.79, "refractive_index_at_589_nm_by_polarisation": {"at 39° from c": 1.65, "at 30° from a": 1.83, "at 51° from c": 1.87}, "birefringence_at_long_wavelengths": 0.162, "birefringence_at_589_nm": 0.212, "abbe_number": 13, "onset_of_direct_absorption_at_1_per_μm_eV": 2.96, "onset_above_band_gap_eV": 0.25, "onset_of_direct_absorption_at_10_per_μm_eV": 3.87, "direct_absorption_at_589_nm_per_μm": 0, "efficiency_of_an_ideal_solar_cell_0.5_μm_thick_by_direct_absorption_percent": 4.5}, "structure": {"cell": {"a": 4.654, "b": 4.823, "c": 7.108, "alpha": 86, "beta": 88.58, "gamma": 67.48}, "sites": [["Na", "1a", 0, 0, 0], ["Mn", "1b", 0, 0, 0.5], ["S", "2i", 0.3671, 0.3564, 0.2753], ["O", "2i", 0.2407, 0.2397, 0.4448], ["O", "2i", 0.2654, 0.6837, 0.2863], ["O", "2i", 0.2847, 0.2769, 0.099], ["O", "2i", 0.2815, 0.7835, 0.7059]], "relaxed_in": "r²SCAN+U (U = 1.7 eV on Mn)", "starting_structure": "a guess, made by putting other elements into another crystal's structure, and relaxing or resizing it with learned potentials"}, "ground_state": {"method": "r²SCAN+U", "program": "dft", "energy_above_hull_meV_per_atom": 0, "magnetic_order": "ferromagnetic", "kind_of_order_is_decided_in_this_method": false}, "notes_on_the_results": {"notes": ["Every transition is moved up by 1.53 eV, which makes the least direct gap 2.96 eV, as in HSE06. The band gap in HSE06 is 2.71 eV, and without phonons nothing is absorbed between the two.", "The transition across r²SCAN+U's least direct gap, at a point near k = (0.25, 0.39, 0.02), is weak: its Kane energy 2|p|²/m is 0.12 eV, as a mean over polarisations. No transition at that point up to 3.0 eV higher has a mean Kane energy of 1 eV.", "Some polarisation reaches 1 per μm at 2.96 eV, and at 3.46 eV all of them do, a spread of 0.49 eV. The first polarisation lies at 35° from b and the last at 29° from c, 68° apart.", "Up to 10 eV, the mean ε₂, smoothed by 0.1 eV, has peaks of 0.78 at 3.2 eV, 2.0 at 4.2 eV, 1.9 at 6.5 eV and 0.97 at 8.4 eV.", "Sunlight (AM1.5G) offers 3.9 mA/cm² above the band gap of 2.71 eV, of which a film 500 nm thick on a mirror, with no reflection at its front, absorbs 2.1 by direct transitions. With only the radiative loss of a perfect absorber with that gap, a film's efficiency would be 4.5%. That is as uncertain as the absorption near the edge.", "The shift exceeds the gap that it corrects, so the strength of the absorption near the edge is uncertain. Where that absorption is strong, the index is uncertain too, even at long wavelengths. In a magnet one shift for all transitions is crude, and those within an ion's own shell, which colour many such crystals, are missing.", "The remaining notes are on the crystal's structure and ground state.", "The magnetic order is undecided, since the lowest states are too close to rank with confidence."]}, "run_times": {"this_property": ["HSE06 single point with band energies (12 atoms, 60 k-points, bands at 8 k-points, spin-polarised): 32 s on 16 vCPUs (Intel Xeon).", "r²SCAN+U single point with independent-particle optics (12 atoms, 320 k-points, 160-point k-mesh for the optics, 83 bands, k·p interpolation between the k-points, spin-polarised): 76 s on 16 vCPUs (Intel Xeon).", "r²SCAN+U single point with independent-particle optics (12 atoms, 320 k-points, 1 k-point for the optics, 21 empty bands, spin-polarised): 52 s on 16 vCPUs (Intel Xeon).", "Together these used 43 vCPU-minutes."]}}